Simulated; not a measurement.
{"formula": "C13H10CdFNO5", "space_group": "P-1", "property": "surface energy and band edges", "of": {"face": "(0 1 1)", "termination": "H, with CH2 at 0.37 Å beneath it as cut"}, "method": {"name": "r²SCAN+rVV10 on a slab, with HSE06 for the band edges that are marked so", "program": "dft", "known_error": "In our tests on ten faces, ionisation energies were on average 0.4 eV off in HSE06 and 0.8 in r²SCAN, and up to 1.1 and 1.7 too low (MgO), and seven faces' affinities 0.3 and 0.4 eV off on average, and up to 0.9 and 1.2; the surface energy is untested."}, "notes": ["Layers, chains or molecules can stay where they began, with forces under the limit, so the outer atoms' moves are unsure.", "The cut breaks 2.0 Cd–O (2.57 Å) bonds per nm², for the two new faces together.", "The slab is bare and stoichiometric. A learned potential (PET-OMat) chose its cut, and r²SCAN+rVV10 relaxed it from the crystal's own positions, with its middle held. A reconstruction may have been missed.", "The remaining notes are on the crystal's structure and ground state.", "The gap in r²SCAN+rVV10 is typically 20 to 30% too narrow, by our tests."], "structure": {"cell": {"a": 7.844, "b": 8.059, "c": 10.848, "alpha": 84.07, "beta": 72.27, "gamma": 75.67}, "sites": [["N", "2i", 0.1229, 0.1082, 0.123], ["H", "2i", 0.036, 0.7614, 0.3088], ["H", "2i", 0.0524, 0.7191, 0.9623], ["H", "2i", 0.0598, 0.6067, 0.6696], ["H", "2i", 0.0748, 0.5122, 0.1356], ["H", "2i", 0.102, 0.8285, 0.4942], ["H", "2i", 0.2652, 0.1329, 0.7415], ["H", "2i", 0.2612, 0.5701, 0.0816], ["H", "2i", 0.282, 0.922, 0.2132], ["H", "2i", 0.4041, 0.9112, 0.4075], ["H", "2i", 0.3845, 0.4464, 0.3238], ["Cd", "2i", 0.3535, 0.2352, 0.0087], ["C", "2i", 0.0104, 0.8767, 0.2502], ["C", "2i", 0.0384, 0.8344, 0.9019], ["C", "2i", 0.1476, 0.9656, 0.1977], ["C", "2i", 0.156, 0.0653, 0.7777], ["C", "2i", 0.1806, 0.9189, 0.856], ["C", "2i", 0.1905, 0.6432, 0.632], ["C", "2i", 0.2146, 0.7674, 0.5334], ["C", "2i", 0.3135, 0.437, 0.7928], ["C", "2i", 0.3351, 0.5657, 0.6833], ["C", "2i", 0.3487, 0.8598, 0.8991], ["C", "2i", 0.382, 0.8153, 0.4848], ["C", "2i", 0.4775, 0.2646, 0.4623], ["C", "2i", 0.5036, 0.6121, 0.6358], ["O", "2i", 0.1557, 0.4208, 0.8606], ["O", "2i", 0.2062, 0.4786, 0.1309], ["O", "2i", 0.3763, 0.7168, 0.9572], ["O", "2i", 0.4571, 0.9602, 0.8795], ["O", "2i", 0.4595, 0.3491, 0.8154], ["F", "2i", 0.3129, 0.2212, 0.5094]], "relaxed_in": "r²SCAN+rVV10", "starting_structure": "a measured one from the Crystallography Open Database", "slab": {"atoms": 186, "thickness_A": 19.0, "surface_cell": {"a": 7.84, "b": 12.83, "gamma": 95.9}}}, "values": {"surface_energy_J_per_m2": 0.14, "ionisation_energy_eV": 6.53, "electron_affinity_eV": 3.04, "ionisation_energy_hse06_eV": 6.96, "electron_affinity_hse06_eV": 2.64, "gap_at_face_eV": 3.49, "tensile_surface_stress_averaged_over_directions_N_per_m": 0.1, "outer_atoms_move_out_from_slab_middle_A": {"H": 0.14}}, "ground_state": {"method": "r²SCAN+rVV10", "program": "dft", "energy_above_hull_meV_per_atom": 209, "magnetic_order": "none"}, "notes_on_the_results": {"notes": ["Another cut of this face gives 0.2 J/m².", "The remaining notes are on the crystal's structure and ground state.", "Its volume ends 7% smaller than in the measured structure from which it began. The calculation leaves out thermal and zero-point expansion."]}, "run_times": {"this_property": ["The learned potential PET-OMat, first guess at the structure, which DFT may not use (62 atoms): 53 s on 4 vCPUs (AMD EPYC).", "The learned potential PET-OMat, screening and relaxations of candidate slabs, 5 runs: from 10 s (at most 128 atoms) to 18 min (at most 200 atoms, 5 faces) on 16 vCPUs, summing to 58 min.", "r²SCAN+rVV10 relaxation in a fixed cell, 10 runs (cell with vacuum): from 45 s (62 atoms, 6 k-points, 10 steps) to 9.2 min (310 atoms, 4 k-points, 18 steps) on 16 vCPUs (AMD EPYC), summing to 37 min.", "r²SCAN+rVV10 single point, 17 runs: from 11 s (62 atoms, 4 k-points, cell with vacuum) to 2.5 min (310 atoms, 4 k-points, cell with vacuum) on 16 vCPUs, summing to 12 min.", "r²SCAN+rVV10 single point with band energies, 7 runs: from 8 s (62 atoms, 12 k-points, bands at 1 k-point) to 3.9 min (310 atoms, 4 k-points, bands at 14 k-points, cell with vacuum) on 16 vCPUs (AMD EPYC), summing to 13 min.", "HSE06 single point with band energies (62 atoms, 12 k-points, bands at 3 k-points): 32 s on 32 vCPUs (AMD EPYC).", "HSE06 single point, 4 runs (cell with vacuum): from 41 s (62 atoms, 4 k-points) to 2.5 min (186 atoms, 1 k-point) on 16 vCPUs, summing to 5.3 min.", "Together these used 34 vCPU-hours.", "These runs were for 5 cuts of its faces together."]}}